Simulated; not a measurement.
{"formula": "Mo2NiRh", "space_group": "Pmmn", "property": "optical response and colour of a metal", "method": {"name": "r²SCAN", "program": "dft", "known_error": "In our tests on 21 metals, its reflectance near 633 nm missed the measured one by 4 percentage points in the median, but by 19 to 28 in copper, TiN and AuAl₂, and in an earlier test by 38 in VN."}, "notes": ["The spectrum is that of independent particles, without local fields or spin–orbit coupling. The free electrons' damping isn't calculated, but taken as 0.1 eV. The transitions between bands are smeared by 0.1 eV, and their lifetimes, which would smooth peaks and dips, are left out.", "A reflectance is a flat surface's at normal incidence, and the colour is that of its mirror reflection in daylight. They and ε are means over polarisations. The film is free-standing and has that mean ε, and the sunlight is AM1.5G. The sphere is far smaller than the wavelength, and a value for a range is a mean over photon energy. The dip is the lowest clear local minimum from 390 to 750 nm, and its place is only rough.", "The lowest plasmon is taken as the first energy at which ε₁ rises through zero with an ε₂ under 2, or under 5 if that zero is sharp. The strongest peak of energy loss can lie far higher. Over 8 eV ε₁ often grazes zero, so the plasmon can be many eV wide, and another zero could have counted. Its energy hasn't been tested against measurement."], "values": {"unscreened_plasma_energy_of_free_electrons_eV": 5.18, "least_unscreened_plasma_energy_over_polarisations_eV": 4.47, "polarisation_of_plasmon_and_onset": "along b", "lowest_plasmon_eV": 10.97, "interband_onset_eV": null, "reflectance_percent": {"450 nm": 62, "550 nm": 62, "633 nm": 61, "650 nm": 61}, "permittivity_at_633_nm": {"ε1": 3.7, "ε2": 35}, "dip_in_reflectance": {"wavelength_nm": 620, "reflectance_percent": 61}, "interband_ε2": {"0.5 eV": 118, "0.75 eV": 69, "1 eV": 56, "1.25 eV": 43, "1.5 eV": 40, "2 eV": 34, "3 eV": 32, "5 eV": 11}, "colour_CIELAB": {"L*": 83, "a*": -1, "b*": -1, "C*": 1}, "sunlight_absorbed_by_an_opaque_piece_percent": 34, "daylight_through_a_10_nm_film_percent": 11, "width_of_hyperbolic_range_eV": 0.0, "absorption_of_a_small_sphere_in_water_um2_per_um3": {"400 to 700 nm": 7.5, "700 to 1350 nm": 3.2}, "mean_interband_ε2_from_800_to_2500_nm": 59}, "structure": {"origin_choice": 2, "cell": {"a": 4.347, "b": 5.302, "c": 4.756}, "sites": [["Mo", "4e", 0.25, 0.0043, 0.1714], ["Ni", "2a", 0.25, 0.25, 0.6682], ["Rh", "2b", 0.25, 0.75, 0.657]], "relaxed_in": "r²SCAN", "starting_structure": "a calculated one from the Alexandria database"}, "ground_state": {"method": "r²SCAN", "program": "dft", "energy_above_hull_meV_per_atom": 24, "magnetic_order": "none"}, "notes_on_the_results": {"notes": ["The free electrons' plasma energy is 5.18 eV (5.1 along a, 5.9 along b and 4.5 along c). The plasmon is given for light polarised along b, where the crystal conducts best. With the transitions between bands, the lowest plasmon lies at 10.97 eV, where that polarisation's ε₁ rises through zero and ε₂, with the free electrons' part, is 1.5.", "For light polarised along b, the ε₂ of the transitions between bands is already over 1 at 0.3 eV, the lowest energy that is looked at, so no onset is given. A clear window, in which it stays under 1 just above the plasmon, is looked for only where the plasmon lies under 5 eV.", "At 633 nm, by axis, ε is 2.0 + 38i along a, −4.4 + 32i along b and 13 + 33i along c. Depending on the polarisation, it reflects 63% along a, 63% along b and 58% along c, a contrast of 6 points by the unrounded values.", "The absorption of a small sphere of it in water has no strong, clear peak between 0.5 and 5 eV, but rises to 38 μm² per μm³ by 5 eV. The sphere's plasmon needs ε₁ near −3.5 and a small ε₂.", "From 1.03 eV to 2.95 eV, ε₁ is negative for one polarisation and positive for another. But to count as hyperbolic it has to be larger in size than ε₂ in both, and no such range is 0.05 eV wide. Within that stretch it comes nearest at 1.72 eV, where ε is −1.5 + 40i along a, −9.9 + 38i along b and 11 + 34i along c."]}, "run_times": {"this_property": ["r²SCAN single point with independent-particle optics (8 atoms, 560 k-points, 280-point k-mesh for the optics, 139 bands, k·p interpolation between the k-points): 2.5 min on 4 vCPUs (Intel Xeon)."]}}